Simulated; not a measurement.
{"formula": "La6PdAu2C", "space_group": "P2_1/c", "property": "Mössbauer parameters", "of": {"nucleus": "197Au"}, "method": {"name": "r²SCAN", "program": "dft", "known_error": "Those of linear gold(I) were 11 to 38% too small, and those of square-planar gold(III) up to 1.9 mm/s off, most of all where the measured one is near zero."}, "notes": ["Spin–orbit coupling is left out, which can move the gradients at and beside Au. In our tests it moved some heavy elements' by next to nothing, and Bi's in Bi₂Se₃ by over half.", "Where the asymmetry is near 1, the signs and Vzz's axis say little.", "The line was fitted to shifts from −1.47 to +2.45 mm/s, so one outside that range may be further off."], "structure": {"cell": {"a": 7.061, "b": 7.737, "c": 12.72, "beta": 123.04}, "sites": [["La", "4e", 0.1398, 0.0365, 0.267], ["La", "4e", 0.2645, 0.6736, 0.0669], ["La", "4e", 0.3953, 0.207, 0.0588], ["Pd", "2a", 0, 0, 0], ["Au", "4e", 0.3072, 0.0942, 0.7604], ["C", "2d", 0.5, 0, 0.5]], "relaxed_in": "r²SCAN", "starting_structure": "a calculated one from the Alexandria database"}, "values": {"sites": {"Au": {"isomer_shift_mm_per_s": null, "quadrupole_splitting_mm_per_s": 1.91, "Vzz_1e21_V_per_m2": 15.8, "asymmetry": 0.94, "Vzz_axis": "at 54° to its shortest bond (to La)"}}}, "ground_state": {"method": "r²SCAN", "program": "dft", "energy_above_hull_meV_per_atom": 47, "magnetic_order": "none"}, "notes_on_the_results": {"notes": ["The parameters are for atoms at rest. Velocities are for the γ ray of 77.3 keV. The splitting has the sign of eQVzz, for the ground level's tabulated quadrupole moment Q of +547 mb (Stone, IAEA, INDC(NDS)-0833, 2021).", "At Au the isomer shift comes out as +7.28 mm/s.", "By Löwdin's projections in the DFT code, Au's d orbitals hold 9.55 electrons, and dxy + dx²−y² − (dxz + dyz)/2 − dz² is +0.02, with z along the axis of Vzz. These counts move charge from anions to cations, so they compare only between sites with like neighbours, and to about 0.03 electron. A positive imbalance makes Vzz more positive, but uneven p orbitals, which aren't counted, often outweigh it.", "The isomer shift is against a source in Pt, from the density at the nucleus by a straight line that is fitted to the measured shifts of 12 sites. It misses those by nearly a fifth of their range, so the shift isn't given as a value."]}, "run_times": {"this_property": ["r²SCAN single point with electric field gradients (20 atoms, 336 k-points): 49 s on 16 vCPUs (Intel Xeon).", "r²SCAN single point with electric field gradients on a coarser k-mesh as a check (20 atoms, 168 k-points): 4.0 min on 4 vCPUs (Intel Xeon).", "r²SCAN single point (20 atoms, 168 k-points): 52 s on 16 vCPUs (Intel Xeon).", "Together these used 43 vCPU-minutes."]}}